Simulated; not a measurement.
{"formula": "Ni3S2", "space_group": "R32", "property": "relaxed structure and ground state", "method": {"name": "B3LYP", "program": "dft", "in_general": "The crystal is relaxed with density functional theory in a plane-wave PAW code, using B3LYP, a hybrid functional that was fitted to molecules, with a fifth of exact exchange, with spin. DFT starts from a learned potential's guess (PET-MAD or PET-OMat) where that lies near the starting structure, and from the starting structure too where the guess goes far. A few collinear magnetic orders are tried wherever a moment survives, and the relaxation keeps the starting symmetry unless such an order lowers it. All this is at 0 K, for perfectly ordered crystals, without zero-point energy, spin–orbit coupling, a Hubbard U or long-range dispersion forces. Here r²SCAN relaxes each crystal first and searches its magnetic orders. B3LYP then relaxes it again on a coarser k-mesh, and its energy is corrected to the usual mesh by the change that r²SCAN shows between the two. In HSE06, where we tested it, that leaves an error of about 2 meV per atom in an insulator, and up to 20 in a metal. Where both functionals give a crystal no moments and a gap of over 0.15 eV, and r²SCAN shows that the coarser mesh displaces its structure, that is corrected in the same way.", "caveats": ["Elemental Ni's magnetic order and energy are in doubt, since its d orbitals have several states. In our tests in HSE06, a ferromagnet of lower symmetry lay 0.05 eV per atom below the cubic one that was compared."]}, "notes": ["B3LYP began from r²SCAN's result, and ran on a coarser k-mesh. Its energy is corrected to the usual mesh by the change that r²SCAN shows between the two, which in a metal leaves it uncertain by 5 to 20 meV per atom.", "Elemental Ni's magnetic order and energy are in doubt, since its d orbitals have several states. In our tests in HSE06, a ferromagnet of lower symmetry lay 0.05 eV per atom below the cubic one that was compared."], "structure": {"cell": {"a": 5.787, "c": 7.208}, "sites": [["Ni", "9d", 0.7443, 0, 0], ["S", "6c", 0, 0, 0.2366]], "relaxed_in": "B3LYP", "starting_structure": "a measured one from the Crystallography Open Database", "before_relaxation": {"space_group": "R32", "cell": {"a": 5.746, "c": 7.135}, "sites": [["Ni", "9d", 0.747, 0, 0], ["S", "6c", 0, 0, 0.245]]}}, "values": {"volume_Å3_per_atom": 13.94, "density_g_per_cm3": 5.72, "formation_energy_eV_per_atom": -0.35, "band_gap_eV": 0.0, "magnetic_order": "none"}, "measured": ["Measured at an unlisted temperature: a = 5.746 Å and c = 7.135 Å (Fleet, American Mineralogist 62, 341, 1977; COD 9000564). The relaxed volume is 2.5% larger. In the measured cell, the relaxed fractional coordinates put every atom within 0.06 Å of its measured place."], "notes_on_the_results": {"notes": ["Relaxed Ni₃S₂: space group R32, 5 atoms in the primitive cell, 13.94 Å³ per atom, 5.72 g/cm³", "Neighbours: Ni has 4 S (2 at 2.26 and 2 at 2.30 Å) and 4 Ni (2 at 2.53 and 2 at 2.56 Å). S has 6 Ni (3 at 2.26 and 3 at 2.30 Å).", "Formation energy: −0.350 eV per atom, from ferromagnetic fcc Ni (space group Fm-3m) and orthorhombic S₈ (space group Fddd).", "Magnetism: no moments. No lower state with moments came from a search in r²SCAN, or from a start with high spins in B3LYP. B3LYP wasn't started with opposed spins, with which it often opens a gap in a salt whose d levels are partly filled. So such a state may lie lower.", "r²SCAN had relaxed the crystal to 13.13 Å³ per atom.", "Band gap (B3LYP): none, so it is a metal."]}, "run_times": {"this_calculation": ["The learned potential PET-OMat, first guess at the structure, which DFT may not use (5 atoms): 16 s on 4 vCPUs (Intel Xeon).", "r²SCAN single point, 7 runs (5 atoms): from 3 s (6×6×6 k-mesh) to 8 s (1,372 k-points) on 4 vCPUs (AMD EPYC), summing to 41 s.", "r²SCAN relaxation (5 atoms, 9×9×9 k-mesh, 7 steps): 9 s on 4 vCPUs (AMD EPYC).", "r²SCAN+U single point, 12 runs: from 4 s (5 atoms, 500 k-points, light settings) to 22 s (10 atoms, 216 k-points, spin-polarised, light settings) on 4 vCPUs (AMD EPYC), summing to 1.8 min.", "r²SCAN+U single point, 2 runs (10 atoms, spin-polarised): 16 s (250 k-points, light settings) and 20 s (9×9×9 k-mesh) on 16 vCPUs.", "r²SCAN+U single point (10 atoms, 6×6×6 k-mesh, spin-polarised, light settings): 69 s on 4 vCPUs (AMD EPYC).", "r²SCAN+U search for the lowest filling of the orbitals (10 atoms, 25 k-points, spin-polarised, light settings): 30 s on 4 vCPUs (AMD EPYC).", "B3LYP single point, 4 runs (5 atoms, 6×6×6 k-mesh): from 18 s to 72 s (spin-polarised) on 16 vCPUs (AMD EPYC), summing to 2.5 min.", "PBEsol+U single point (5 atoms, 50 k-points, spin-polarised): 4 s on 4 vCPUs (AMD EPYC).", "B3LYP relaxation (5 atoms, 6×6×6 k-mesh, 6 steps): 81 s on 16 vCPUs (AMD EPYC).", "Together these used 90 vCPU-minutes."]}}